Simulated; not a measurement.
{"step": "TaNCl2* → TaCl2* + N*", "face": "ε-TaN(10-11)", "about": "Part of a network of reactions for the thermal atomic layer deposition of TaN on itself. The slab was cut from the crystal at rev-vdW-DF2's lattice (a = 5.210, c = 2.913 Å), and is 9.2 Å thick, with its lowest 58% of atoms held and N outermost. In rev-vdW-DF2 it had the lowest surface energy of 12 endings with the film's own formula, of 4 low-index faces that aren't polar, each in its smallest cell. In rev-vdW-DF2's tests of this slab with Cl, CO and an adatom, a finer k-mesh than the energies' moved an energy of adsorption by up to 0.02 eV (0.7%), a wider cell (where the site was the same) by 0.006 eV (0.3%), and more held layers by 0.03 eV (1.1%), where the percentages are of those energies' mean size. Vibrations are taken on a rigid slab, so by the reduced mass the stretch of a bond to one of its N, other than H's, can be a quarter or more too low. The film is taken to be this form of the crystal, though it may grow in another, or be amorphous.", "method": "Plane-wave PAW DFT in our DFT code. rev-vdW-DF2 made the structures and vibrations, from starts that learned potentials proposed, and r²SCAN+rVV10, optB88-vdW and RPBE are single points on those structures. optB88-vdW is close kin to rev-vdW-DF2, so their agreement shows little, and RPBE has no dispersion, so it binds large fragments too weakly. A star marks what is adsorbed. Each fragment is alone in its cell on a clean face, where a film that grows is crowded and rough. Energies are electronic, with no zero-point energy unless they say so. The slab is Ta48N48, with its lowest 56 atoms held, in a cell of 1.12 nm² by 25 Å, with a dipole correction. Its k-mesh is 2×2 shifted for structures and 3×3 shifted for energies, which are extrapolated from a Gaussian smearing of 0.2 eV. Each energy had a search for lower electronic states. rev-vdW-DF2's also tested for a magnet, and the other methods have spin only where it found one. Wavenumbers are with the slab held still, so by the reduced mass the stretch of a bond to one of its atoms is too low, by up to about half where that atom is much the lighter. Reactants and products are each at their lowest found, and apart, from runs that aren't among those timed here. Atoms count as bonded within 1.22 times the sum of their covalent radii plus 0.1 Å, and hollows of different stacking aren't told apart.", "search": "The learned potential PET-MAD began 18 scans and 40 guesses with the bonds half made, and refined the lowest, which it also tried at 24 other places. Another learned potential climbed from 32 copies of the lowest tops. DFT tried 2 of the lowest paths, and a lower one may exist. Moves between sites and conformers are taken to be faster than the step. One calculator jumped between all these structures, which is the likely cause of any warning on its trajectory's energy.", "known_errors": ["Against 15 barriers of small molecules on Ru, Rh, Ir and NiAl, derived from measurements (three are those of functionals that match molecular beams, one of them RPBE), the mean absolute error was 0.41 eV (46% of the mean size) in rev-vdW-DF2, 0.50 (55%) in r²SCAN+rVV10, 0.35 (39%) in optB88-vdW and 0.16 (18%) in RPBE. On average rev-vdW-DF2 put the 7 from the gas 0.56 eV (77%) too low, the 5 splittings on the surface 0.29 eV (31%) too low and the 3 recombinations 0.28 eV (22%) too high. In rev-vdW-DF2, 29 differences between them of over 0.2 eV (0.87 on average) were 58% off, and 86% had the right sign. So rev-vdW-DF2 missed our pass mark (0.2 eV and 25%, with differences under 50% off and 85% right in sign). RPBE met it. Trends between faces are barely tested. No measured case had a halogen, a precursor or a large ligand, or was on Mo or a silicide.", "In all 26 whole reactions that were checked against tabulated enthalpies (of metal halides, carbonyls and RuO₄), all four methods put the way from the gaseous precursor to the film too far uphill, by a mean 1.6 to 1.9 eV a molecule (47% to 57% of the mean size). Their spread doesn't show this error, and how it's shared among the steps is unknown.", "A random 162 steps were searched again on PET-MAD alone, about three times as hard and from another seed. In rev-vdW-DF2 its top was over 0.1 eV lower (about 14% of a typical barrier) in 24, and that much higher in 11. Only 10 of the lower ones were converged saddles that lead to the products, and those were at most 0.5 eV lower.", "As a test of the program alone, VASP made r²SCAN+rVV10 single points on the same structures for 1099 steps of smaller fragments without spin. Its barriers differed from our DFT code's by a mean 0.004 eV (0.6% of their mean size), and by at most 0.03."], "outcome": "The top is a saddle that was converged on DFT's forces, with a negative curvature along its mode. DFT relaxations from its two sides gave the structures before and after it. Those could stop at 0.05 eV/Å, so either may be a shelf and no true minimum.", "top_above_the_reactants_eV": {"rev-vdW-DF2": 1.59, "r²SCAN+rVV10": 1.77, "optB88-vdW": 1.6, "RPBE": 1.59, "range": "0.18 eV, 11% of their mean size (0.18 eV without RPBE)"}, "reaction_energy_eV": {"rev-vdW-DF2": 1.11, "r²SCAN+rVV10": 1.22, "optB88-vdW": 1.13, "RPBE": 1.06, "range": "0.16 eV, 14% of their mean size (0.11 eV without RPBE)", "signs": "agree"}, "rates": {"about": "By transition-state theory, at kT/h over the highest in free energy of the top and the two sides, with no tunnelling, diffusion or count of equivalent paths. Where two fragments meet, a constant is per site, and is to be multiplied by both coverages. The adsorbate's atoms vibrate harmonically on a rigid slab, with imaginary modes and those under 50 cm⁻¹ raised to that, which understates the entropy of what is loosely bound.", "°C": [200, 300, 400], "forward": {"rev-vdW-DF2_zero_point_change_to_the_top_eV": -0.03, "rev-vdW-DF2_prefactor_over_the_top_at_300_°C_per_s": "4.7e+12", "log10_rate_constant_per_s": {"rev-vdW-DF2": [-4.0, -1.1, 1.0], "r²SCAN+rVV10": [-5.9, -2.6, -0.3], "optB88-vdW": [-4.2, -1.2, 0.9], "RPBE": [-4.0, -1.1, 1.0], "range": [1.9, 1.5, 1.3], "range_without_RPBE": [1.9, 1.5, 1.3]}}, "backward": {"rev-vdW-DF2_zero_point_change_to_the_top_eV": -0.01, "rev-vdW-DF2_prefactor_over_the_top_at_300_°C_per_s": "2.5e+12", "log10_rate_constant_per_s": {"rev-vdW-DF2": [7.3, 8.2, 8.8], "r²SCAN+rVV10": [6.6, 7.7, 8.4], "optB88-vdW": [7.4, 8.3, 8.9], "RPBE": [6.8, 7.8, 8.5], "range": [0.8, 0.6, 0.5], "range_without_RPBE": [0.8, 0.6, 0.5]}}}, "in_rev-vdW-DF2": {"apart": {"TaNCl2*": "Ta to 1 N and 4 Ta; Cl to 1 Ta; N to 2 Ta", "TaCl2*": "Ta to 2 N and 4 Ta; Cl to 1 Ta", "N*": "N to 3 Ta"}, "along_the_path": {"before": {"eV_against_the_top_on_the_structures_mesh": -1.56, "parting_Ta1–N4_Å": 1.95, "bonded": "Ta to 2 N and 4 Ta; Cl to 1 Ta; N to 2 Ta"}, "top": {"eV_against_the_top_on_the_structures_mesh": 0.0, "parting_Ta1–N4_Å": 3.35, "bonded": "Ta to 2 N and 3 Ta; Cl to 1 Ta; N to 3 Ta"}, "after": {"eV_against_the_top_on_the_structures_mesh": 0.0, "parting_Ta1–N4_Å": 3.47, "bonded": "Ta to 2 N and 4 Ta; Cl to 1 Ta; N to 3 Ta"}}, "at_the_top": {"bonds_to_the_slab_Å": {"Ta1–N(s)": [1.94, 2.12], "Ta1–Ta(s)": [2.88, 2.98, 3.08], "Cl2–Ta(s)": [2.49], "N4–Ta(s)": [1.96, 2.23, 2.27]}, "own_bonds_Å": {"Ta1–Cl2": 2.47, "Ta1–Cl3": 2.32}, "bader_charge_e": -0.93, "bader_charges_e": {"Ta1": 1.66, "Cl2": -0.62, "Cl3": -0.58, "N4": -1.38}, "work_function_eV": {"clean": 4.28, "with_it": 4.99}, "d_band_centre_of_the_bonded_atoms_when_clean_eV": 0.92, "largest_move_of_a_slab_atom_Å": 0.24, "wavenumbers_cm-1": "38 52 79 99 119 138 180 229 292 356 405 613", "structure_Å": "Ta1 0.00 0.00 1.09; Cl2 2.21 0.65 1.98; Cl3 -0.78 -0.27 3.26; N4 -3.05 1.20 0.39; Ta(s) -1.65 0.44 -1.22; Ta(s) 0.44 -2.22 -0.85; N(s) 0.44 1.03 -0.72; Ta(s) 2.63 0.39 -0.46; N(s) -1.15 -1.22 0.12; Ta(s) -4.83 0.47 -0.73; Ta(s) -2.88 2.96 -0.47"}}, "doubts": ["Some of these results are doubtful; see the notes after them."], "notes_on_the_results": {"doubts": ["On a rigid slab the saddle has no imaginary mode, so its lowest one is left out of the rates."]}, "run_times": ["a search for a fragment's poses with the learned potential PET-MAD (100 atoms): 369 s on 16 vCPUs (Intel Xeon).", "a search for a step's saddles with the learned potential PET-MAD (100 atoms): 545 s on 16 vCPUs (AMD EPYC).", "rev-vdW-DF2 search for a saddle and its ends in our DFT code, with the learned potential PET-MAD choosing the steps, 2 runs (100 atoms): 1,207 to 1,848 s each on 16 vCPUs (Intel Xeon).", "rev-vdW-DF2 relaxation of a slab in our DFT code (96 atoms): 72 s on 16 vCPUs (AMD EPYC).", "rev-vdW-DF2 single point on a slab in our DFT code, with a search for lower electronic states, 3 runs (96 to 100 atoms): 51 to 1,028 s each on 16 vCPUs (AMD EPYC, Intel Xeon).", "r²SCAN+rVV10 single point on a slab in our DFT code, with a search for lower electronic states, 2 runs (96 to 100 atoms): 389 to 514 s each on 16 vCPUs (AMD EPYC, Intel Xeon).", "optB88-vdW single point on a slab in our DFT code, with a search for lower electronic states, 2 runs (96 to 100 atoms): 78 to 91 s each on 16 vCPUs (AMD EPYC).", "RPBE single point on a slab in our DFT code, with a search for lower electronic states, 2 runs (96 to 100 atoms): 97 to 153 s each on 16 vCPUs (AMD EPYC, Intel Xeon).", "searches for saddles and their ends with a learned potential, and not DFT (100 atoms): 22 s on one shared H100.", "rev-vdW-DF2 force constants of an adsorbate by finite differences in our DFT code (100 atoms): 618 s on 16 vCPUs (AMD EPYC)."]}